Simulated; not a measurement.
{"formula": "LaRu4P12", "space_group": "Im-3", "property": "the elastic constants, and the bulk, shear and Young's moduli", "method": {"name": "small strains, starting from the crystal as relaxed in SCAN", "program": "VASP 6.6.1", "run_in": "SCAN", "as_run": ["VASP strained the relaxed crystal, in SCAN."], "in_general": "The cell is strained slightly along each independent direction, its atoms are relaxed, and the elastic constants are read from the stresses, in the ground state's own method and magnetic order. The moduli are Hill's means for a dense polycrystal at 0 K. They say how a perfect crystal gives at first, and nothing of when it yields or breaks. Our DFT code, VASP or ABINIT gives the forces and stresses, and our own scripts fit the constants to them. Outside our DFT code they also relax the atoms, and they correct VASP's stress for its cutoff."}, "notes": ["VASP strained the relaxed crystal, in SCAN."], "structure": {"cell": {"a": 8.053}, "sites": [["La", "2a", 0, 0, 0], ["Ru", "8c", 0.25, 0.25, 0.25], ["P", "24g", 0, 0.1439, 0.3589]], "relaxed_in": "SCAN", "starting_structure": "a calculated one from the Materials Project"}, "values": {"bulk_modulus_in_GPa": 177, "shear_modulus_in_GPa": 113, "Young's_modulus_in_GPa": 279}, "notes_on_the_results": {"notes": ["Elastic constants in GPa (atoms relaxed under strains of about 2%): C₁₁ = 322, C₁₂ = 105, C₄₄ = 115.", "A polycrystal, by Hill's mean: bulk modulus 177 GPa, shear modulus 113 GPa, Young's modulus 279 GPa, Poisson's ratio 0.24."]}, "run_times": {"this_calculation": ["The learned potential PET-OMat, finite-difference Hessian to precondition DFT's relaxation, 2 runs (17 atoms): 10 s each on 4 vCPUs (AMD EPYC).", "VASP, SCAN relaxation in a fixed cell for the elastic constants, 2 runs (17 atoms, 9×9×9 k-mesh, 3 steps): 18 to 23 min each on 32 vCPUs (AMD EPYC).", "Together these used 22 vCPU-hours."]}}